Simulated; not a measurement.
{"material": "amorphous Al₈₀B₂₀ oxide", "family": "silicate glasses and oxynitrides", "design": {"base": "Al", "second": "B", "second_percent": 20, "third": null, "third_percent": 0, "fourth": null, "fourth_percent": 0, "nitrogen": 0}, "nominal_atomic_percent": {"Al": 32.0, "B": 8.0, "O": 60.0}, "method": "One cell of this glass, which learned potentials quenched from the melt and DFT then relaxed. One cell's values scatter about the glass's. Springs kept the hot anions from pairing. So fast a quench leaves more disorder than a real glass has, and the composition may really crystallise or unmix. VASP then calculated the cells in r²SCAN+rVV10 at one k-point, without spin. A cell counts as relaxed if no force is over 0.15 eV/Å. A learned potential proposes how the ions follow a strain or a field, and directions in which it slides are pinned. That can leave one cell's modulus a fifth too high. The moduli are Voigt's averages, an upper bound. Neighbours are counted within 1.32 times the cation's usual distance to its three nearest anions, and their means are over the cations. The mean bond length averages each kind of bond's median. The formation energy is from the elements' crystals and molecules, whose runs had their own cutoff and k-meshes, with no correction. The electrons' responses are plain r²SCAN's. The spectrum is of independent electrons on a finer mesh, with the empty bands raised by HSE06's shift. Tauc's line is fitted where α is 30,000 to 200,000 per cm, and no gap is given where it ends well below the cells' lowest transitions. The index is at 633 nm, from ε∞ in a finite field, with that spectrum's dispersion.", "check_against_measurements": {"summary": "Against measurements on dense films and bulk glasses of oxides and oxynitrides, this method's mean error, and its root-mean-square error in a change, were: density 1% low and 5% (45 cases); Young's modulus 18% low and 21% (29 cases); index 1% high and 3% (34 cases); dielectric constant κ 3% low and 37% (76 cases); Tauc gap 13% low and 23% (31 cases, and 1 with no value). Over amorphous materials of all sorts, they were 1% high and 2% for 50 bond lengths, and 1% high and 13% for 53 coordination numbers. No formation energy or thermal conductivity was compared.", "properties": {"density": {"bar": "met", "least_change_taken_as_resolved": "12%"}, "Young's modulus": {"bar": "missed, with an error in a change of 21% (23% among films), against a bar of 11% and 64% for predicting no change", "least_change_taken_as_resolved": "26%"}, "refractive index": {"bar": "missed, with an error in a change of 4.1% among films, against a bar of 3.5% and 19% for predicting no change", "least_change_taken_as_resolved": "7%"}, "dielectric constant κ": {"bar": "missed, with an error in a change of 37% (45% among films), against a bar of 15% and 90% for predicting no change", "least_change_taken_as_resolved": "45%"}, "Tauc gap": {"bar": "missed, with an error in a change of 23%, against a bar of 9% and 39% for predicting no change", "least_change_taken_as_resolved": "26%"}, "mean bond length": {"bar": "missed, with an error in a change of 2.7% among films, against a bar of 2% and 22% for predicting no change", "least_change_taken_as_resolved": "4%"}, "mean coordination number": {"bar": "missed, with an error in a change of 13% (15% among films), against a bar of 10% and 69% for predicting no change", "least_change_taken_as_resolved": "17%"}}}, "atoms_in_the_cell": {"Al": 32, "B": 8, "O": 60}, "density_g_per_cm3": 3.126, "youngs_modulus_gpa": 168.229, "mean_coordination": 4.45, "mean_bond_length_angstrom": 1.762, "formation_energy_ev_per_atom": -3.071, "static_dielectric_constant": 8.03, "refractive_index": 1.674, "tauc_gap_ev": 5.848, "bulk_modulus_gpa": 137.664, "shear_modulus_gpa": 64.886, "electronic_dielectric_constant": 2.763, "hse06_gap_between_levels_at_gamma_ev": 5.736, "failures": [], "structure_from_the_learned_potential": {"cubic_cell_side_angstrom": 10.057, "positions_angstrom": {"Al": [[0.042, 9.58, 6.205], [2.767, 9.483, 6.299], [7.62, 3.791, 3.573], [3.53, 7.002, 5.316], [4.083, 2.498, 5.886], [0.606, 0.654, 3.276], [7.352, 5.427, 0.565], [0.915, 7.732, 4.431], [1.426, 1.737, 0.93], [8.366, 6.462, 2.818], [8.851, 9.868, 0.526], [2.068, 3.985, 5.383], [6.647, 7.396, 5.242], [3.499, 6.744, 1.591], [4.717, 0.823, 8.687], [9.017, 6.685, 7.002], [8.784, 2.401, 6.711], [0.107, 4.205, 8.907], [0.327, 7.124, 1.309], [7.494, 9.562, 7.414], [6.106, 1.082, 1.781], [7.148, 4.912, 7.676], [7.086, 2.161, 9.163], [2.099, 9.108, 9.953], [4.193, 7.751, 8.476], [6.317, 8.389, 2.136], [5.155, 0.089, 5.422], [8.997, 2.647, 1.111], [1.718, 1.833, 7.936], [3.53, 3.38, 2.596], [3.439, 9.564, 2.774], [5.341, 5.603, 3.254]], "B": [[5.743, 2.51, 3.674], [6.915, 8.139, 9.469], [4.084, 4.978, 6.883], [9.749, 3.015, 4.107], [9.704, 5.355, 4.788], [4.798, 5.444, 9.285], [3.585, 3.114, 9.869], [1.846, 6.34, 9.427]], "O": [[2.866, 2.857, 0.999], [0.263, 8.714, 0.568], [5.151, 9.769, 2.416], [4.834, 2.256, 2.594], [5.002, 7.21, 2.452], [3.621, 9.615, 4.594], [7.734, 3.66, 0.321], [2.179, 7.579, 8.917], [3.788, 9.434, 9.134], [5.888, 3.939, 4.058], [2.45, 2.867, 6.636], [7.02, 2.118, 3.024], [1.456, 5.302, 8.678], [7.342, 6.243, 6.472], [2.176, 0.754, 2.418], [9.218, 3.383, 2.796], [8.744, 0.673, 6.675], [8.902, 5.382, 8.225], [8.505, 1.404, 9.859], [2.509, 7.193, 3.909], [2.834, 8.479, 1.478], [0.026, 6.354, 5.612], [0.54, 4.348, 4.575], [4.103, 0.768, 6.756], [3.435, 2.194, 8.844], [9.882, 1.091, 1.737], [7.315, 7.69, 3.567], [1.429, 0.451, 6.898], [8.618, 3.046, 5.057], [5.672, 1.591, 0.107], [5.441, 1.749, 4.896], [8.95, 6.111, 1.087], [8.477, 5.353, 4.22], [6.39, 0.831, 7.983], [4.857, 3.898, 6.72], [0.584, 2.017, 4.308], [4.325, 5.843, 7.911], [4.315, 6.589, 10.004], [7.43, 9.79, 1.634], [3.03, 5.384, 6.017], [6.841, 7.444, 0.604], [7.48, 3.183, 7.66], [0.146, 9.415, 4.326], [6.283, 5.359, 9.152], [1.775, 6.239, 0.793], [7.979, 8.978, 9.195], [6.469, 9.067, 5.842], [6.022, 8.09, 8.446], [3.823, 5.087, 2.434], [0.43, 3.225, 0.318], [10.046, 7.111, 3.032], [6.938, 5.297, 2.33], [3.88, 8.112, 6.694], [4.323, 4.21, 9.786], [5.182, 6.481, 4.873], [8.904, 8.383, 6.893], [0.162, 2.87, 7.721], [1.436, 8.309, 6.029], [3.182, 3.195, 4.315], [1.492, 0.746, 9.545]]}}, "structure_relaxed_by_dft": {"cubic_cell_side_angstrom": 10.048, "positions_angstrom": {"Al": [[0.043, 9.567, 6.203], [2.769, 9.477, 6.298], [7.616, 3.786, 3.579], [3.517, 7.003, 5.311], [4.082, 2.492, 5.893], [0.598, 0.644, 3.274], [7.347, 5.415, 0.562], [0.916, 7.72, 4.424], [1.421, 1.736, 0.931], [8.347, 6.455, 2.808], [8.846, 9.861, 0.524], [2.066, 3.974, 5.374], [6.64, 7.387, 5.243], [3.487, 6.746, 1.605], [4.715, 0.825, 8.67], [9.017, 6.675, 7.004], [8.775, 2.397, 6.708], [0.117, 4.203, 8.898], [0.323, 7.116, 1.312], [7.488, 9.551, 7.409], [6.099, 1.084, 1.779], [7.142, 4.904, 7.669], [7.076, 2.16, 9.158], [2.102, 9.107, 9.941], [4.183, 7.744, 8.466], [6.309, 8.393, 2.141], [5.157, 0.086, 5.415], [8.984, 2.641, 1.106], [1.713, 1.829, 7.933], [3.528, 3.38, 2.593], [3.433, 9.554, 2.777], [5.335, 5.605, 3.254]], "B": [[5.737, 2.51, 3.675], [6.907, 8.135, 9.463], [4.08, 4.979, 6.88], [9.748, 3.016, 4.104], [9.695, 5.355, 4.775], [4.799, 5.448, 9.285], [3.591, 3.112, 9.864], [1.853, 6.332, 9.415]], "O": [[2.861, 2.855, 1.001], [0.258, 8.709, 0.575], [5.144, 9.767, 2.422], [4.832, 2.26, 2.585], [4.994, 7.214, 2.458], [3.618, 9.606, 4.592], [7.717, 3.648, 0.322], [2.175, 7.576, 8.904], [3.783, 9.43, 9.12], [5.882, 3.944, 4.057], [2.445, 2.859, 6.63], [7.02, 2.114, 3.024], [1.476, 5.283, 8.672], [7.34, 6.232, 6.467], [2.172, 0.751, 2.417], [9.208, 3.38, 2.788], [8.742, 0.671, 6.669], [8.902, 5.374, 8.221], [8.499, 1.402, 9.843], [2.51, 7.18, 3.886], [2.835, 8.482, 1.471], [0.024, 6.352, 5.606], [0.545, 4.347, 4.561], [4.102, 0.768, 6.748], [3.436, 2.196, 8.834], [9.874, 1.094, 1.734], [7.299, 7.68, 3.568], [1.429, 0.444, 6.897], [8.611, 3.05, 5.06], [5.659, 1.586, 0.105], [5.434, 1.747, 4.893], [8.942, 6.102, 1.079], [8.465, 5.349, 4.208], [6.387, 0.83, 7.973], [4.859, 3.897, 6.722], [0.588, 2.011, 4.304], [4.319, 5.849, 7.908], [4.305, 6.59, 10.005], [7.422, 9.787, 1.63], [3.025, 5.379, 6.007], [6.834, 7.439, 0.611], [7.471, 3.177, 7.654], [0.138, 9.396, 4.323], [6.286, 5.363, 9.143], [1.773, 6.236, 0.798], [7.975, 8.975, 9.186], [6.468, 9.057, 5.842], [6.016, 8.086, 8.433], [3.823, 5.084, 2.429], [0.428, 3.219, 0.313], [10.03, 7.098, 3.034], [6.924, 5.292, 2.323], [3.881, 8.108, 6.688], [4.336, 4.204, 9.783], [5.174, 6.478, 4.872], [8.9, 8.372, 6.893], [0.158, 2.869, 7.713], [1.447, 8.295, 6.017], [3.184, 3.187, 4.31], [1.492, 0.745, 9.534]]}}, "run_times": ["melt and quench on the learned potential PET-MAD-S 1.6, 4 runs (100 atoms): 6,317 to 7,640 s each on 4 vCPUs (AMD EPYC).", "r²SCAN+rVV10 relaxation in VASP, 6 runs (100 atoms): 160 to 390 s each on 16 vCPUs (AMD EPYC, Intel Xeon).", "r²SCAN response to a field in VASP, 4 runs (100 atoms): 339 to 962 s each on 16 vCPUs (AMD EPYC, Intel Xeon).", "r²SCAN+rVV10 force constants in VASP, 4 runs (100 atoms): 320 to 646 s each on 16 vCPUs (AMD EPYC, Intel Xeon).", "r²SCAN+rVV10 elastic constants in VASP, 6 runs (100 atoms): 412 to 777 s each on 16 vCPUs (AMD EPYC, Intel Xeon).", "HSE06 levels in VASP, 4 runs (100 atoms): 80 to 112 s each on 16 vCPUs (AMD EPYC, Intel Xeon).", "r²SCAN optical spectrum in VASP, 4 runs (100 atoms): 233 to 402 s each on 16 vCPUs (AMD EPYC, Intel Xeon).", "melt and quench on the learned potential PET-MAD-S 1.6 (with VASP's single points, to correct its pressure), 2 runs (100 atoms): 4,988 to 5,080 s each on 4 vCPUs (Intel Xeon)."]}